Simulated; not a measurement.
{"formula": "SrTaO2N", "space_group": "Ima2", "property": "Raman spectrum", "method": {"name": "harmonic modes at Γ, from force constants, Born charges and Raman tensors by perturbation theory in r²SCAN, with Placzek's formula for a powder's areas at 532 nm and 300 K, off resonance", "program": "The DFT code, with our own scripts for the modes, their symmetries and their areas", "known_error": "In our tests on 40 insulators, half of 110 measured Raman lines were met within 1.4%, and nine in ten within 7%; none of those crystals had an imaginary mode at Γ."}, "notes": ["Strongest means of largest area. Widths aren't calculated, and a narrow line may stand taller.", "A mode whose frequency is imaginary or zero has no Raman strength.", "Only a few kinds of bond are examined in naming a mode's motion, so it may also stretch others.", "A negative frequency is an imaginary one.", "Stability away from Γ wasn't calculated.", "The values leave out spin–orbit coupling.", "The remaining notes are on the crystal's structure and ground state.", "The gap in r²SCAN is typically 20 to 30% too narrow, by our tests.", "With spin–orbit coupling a gap in r²SCAN is usually too narrow, so it needn't be nearer the real one than the gap without."], "caution": "Some of these results are doubtful; see the notes after them.", "values": {"lines_allowed_by_symmetry": 27, "strongest_line_cm-1": null, "strongest_line_percent_of_area": null, "strongest_line_efficiency_1e-9_per_cm_per_sr": null, "total_efficiency_1e-9_per_cm_per_sr": null, "lines": [{"frequency_cm-1": -125, "symmetry": "B1", "area_percent_of_strongest": null, "kinetic_energy_and_motion": "O 58%, N 21%, Ta 21%"}, {"frequency_cm-1": 58, "symmetry": "A2", "area_percent_of_strongest": null, "kinetic_energy_and_motion": "O 70%, N 21%"}, {"frequency_cm-1": 120, "symmetry": "B1", "area_percent_of_strongest": null, "kinetic_energy_and_motion": "O 48%, N 47%"}, {"frequency_cm-1": 129, "symmetry": "B1", "area_percent_of_strongest": null, "kinetic_energy_and_motion": "Sr 66%, Ta 19%"}, {"frequency_cm-1": 129, "symmetry": "A1", "area_percent_of_strongest": null, "kinetic_energy_and_motion": "Sr 73%"}, {"frequency_cm-1": 131, "symmetry": "B2", "area_percent_of_strongest": null, "kinetic_energy_and_motion": "Sr 82%, Ta 16%"}, {"frequency_cm-1": 136, "symmetry": "A2", "area_percent_of_strongest": null, "kinetic_energy_and_motion": "Sr 91%"}, {"frequency_cm-1": 149, "symmetry": "B2", "area_percent_of_strongest": null, "kinetic_energy_and_motion": "Sr 63%, Ta 28%"}, {"frequency_cm-1": 150, "symmetry": "A1", "area_percent_of_strongest": null, "kinetic_energy_and_motion": "Sr 89%"}, {"frequency_cm-1": 171, "symmetry": "A1", "area_percent_of_strongest": null, "kinetic_energy_and_motion": "O 65%, Ta 29%"}, {"frequency_cm-1": 178, "symmetry": "B2", "area_percent_of_strongest": null, "kinetic_energy_and_motion": "O 52%, Sr 27%"}, {"frequency_cm-1": 204, "symmetry": "A1", "area_percent_of_strongest": null, "kinetic_energy_and_motion": "O 42%, N 41%"}, {"frequency_cm-1": 238, "symmetry": "A2", "area_percent_of_strongest": null, "kinetic_energy_and_motion": "O 48%, N 26%, Ta 25%"}, {"frequency_cm-1": 248, "symmetry": "B2", "area_percent_of_strongest": null, "kinetic_energy_and_motion": "Ta 87%"}, {"frequency_cm-1": 254, "symmetry": "B1", "area_percent_of_strongest": null, "kinetic_energy_and_motion": "O 73%, N 24%"}, {"frequency_cm-1": 255, "symmetry": "A2", "area_percent_of_strongest": null, "kinetic_energy_and_motion": "Ta 74%, O 17%"}, {"frequency_cm-1": 262, "symmetry": "A1", "area_percent_of_strongest": null, "kinetic_energy_and_motion": "Ta 86%"}, {"frequency_cm-1": 305, "symmetry": "B2", "area_percent_of_strongest": null, "kinetic_energy_and_motion": "O 84%, N 15%"}, {"frequency_cm-1": 437, "symmetry": "A2", "area_percent_of_strongest": null, "kinetic_energy_and_motion": "O 58%, N 41%"}, {"frequency_cm-1": 445, "symmetry": "A1", "area_percent_of_strongest": null, "kinetic_energy_and_motion": "O 79%, N 21%"}, {"frequency_cm-1": 471, "symmetry": "B2", "area_percent_of_strongest": null, "kinetic_energy_and_motion": "O 57%, N 42%"}, {"frequency_cm-1": 480, "symmetry": "B1", "area_percent_of_strongest": null, "kinetic_energy_and_motion": "O 90%; stretches Ta–O"}, {"frequency_cm-1": 529, "symmetry": "B2", "area_percent_of_strongest": null, "kinetic_energy_and_motion": "O 70%, N 30%; stretches Ta–O"}, {"frequency_cm-1": 587, "symmetry": "A1", "area_percent_of_strongest": null, "kinetic_energy_and_motion": "O 81%, N 18%; stretches Ta–O"}, {"frequency_cm-1": 611, "symmetry": "B2", "area_percent_of_strongest": null, "kinetic_energy_and_motion": "O 77%, N 22%; stretches Ta–O"}, {"frequency_cm-1": 627, "symmetry": "B1", "area_percent_of_strongest": null, "kinetic_energy_and_motion": "N 91%; stretches Ta–N"}, {"frequency_cm-1": 983, "symmetry": "B2", "area_percent_of_strongest": null, "kinetic_energy_and_motion": "N 71%, O 28%; stretches Ta–N"}], "optical_modes_by_where_symmetry_allows_them": {"Raman": "5A2", "Raman and infrared": "7A1 + 6B1 + 9B2"}, "mean_electronic_permittivity": 6.77}, "structure": {"cell": {"a": 5.714, "b": 5.743, "c": 7.978}, "sites": [["Sr", "4b", 0.25, 0.2473, 0], ["Ta", "4b", 0.25, 0.7335, 0.2466], ["O", "4a", 0, 0, 0.2096], ["O", "4b", 0.25, 0.6975, 0.9895], ["N", "4a", 0, 0, 0.7644]], "relaxed_in": "r²SCAN", "starting_structure": "a calculated one from the Alexandria database"}, "ground_state": {"method": "r²SCAN", "program": "dft", "energy_above_hull_meV_per_atom": 0, "magnetic_order": "none"}, "notes_on_the_results": {"notes": ["By the unsettled areas, the line of largest area above 50 cm⁻¹, at 262 cm⁻¹ and of symmetry A1, has an efficiency of 2336 × 10⁻⁹ per cm and steradian, and 45% of the area of all the transverse lines above 50 cm⁻¹. Together, they have 5147 × 10⁻⁹ per cm and steradian.", "No strongest line or area counts as a value, since the structure is unstable as calculated.", "In the vibration at 262 cm⁻¹, with the largest move of an atom taken as 0.1 Å, the first-order changes of length include +0.07 Å for Ta–N (1.96 Å long), −0.09 to +0.07 Å for Ta–O (1.98 to 2.11 Å long, and changing most at 2.11), −0.06 to +0.05 Å for Sr–O (2.59 to 3.08 Å long, and changing most at 3.08) and −0.06 to +0.06 Å for Sr–N (2.76 to 2.93 Å long).", "For the three strongest lines by the unsettled areas, the sites with at least 15% of the kinetic energy are: Ta (86%) in the A1 line at 262 cm⁻¹; O1 (48%), N (26%) and Ta (25%) in the A2 line at 238 cm⁻¹; Ta (87%) in the B2 line at 248 cm⁻¹. An element's sites are numbered in the structure's order.", "With a least direct gap of only 1.29 eV in r²SCAN, the Raman strengths are rough, and in our test a gap of 1.2 eV gave ZnO the wrong strongest line. They grow fast as a gap narrows, so any error in the gap shows in them, and a laser of 2.33 eV that is near the real gap, or above it, gives other strengths, by resonance.", "An imaginary frequency means that in r²SCAN the crystal would distort along that vibration. Moving the atoms along the vibration at 125i cm⁻¹ would lower the space group to Cc.", "Polar modes are given at their transverse frequencies, with only the Raman area that is scattered within about 15 cm⁻¹ of those. Their longitudinal and oblique waves scatter at other frequencies, up to 1015 cm⁻¹, and are left out of the lines, the total and the shares."]}, "run_times": {"this_property": ["r²SCAN DFPT Γ-point phonons, permittivity and Born charges with their ground state (10 atoms, 192 k-points, 9×9×9 k-mesh for the density and further k-points of its own for the field's response): 76 s on 16 vCPUs (Intel Xeon).", "r²SCAN DFPT Raman tensors and χ⁽²⁾ with their ground state (10 atoms, 4×4×4 k-mesh, 8×8×8 k-mesh for the density and further k-points of its own for the field's response): 6.0 min on 16 vCPUs (Intel Xeon).", "Together these used 1.9 vCPU-hours."]}}